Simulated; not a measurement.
{"formula": "Y2Ir12Si7", "space_group": "P-3", "property": "Bader charges", "method": {"name": "r²SCAN, with Bader's analysis of the density", "program": "our DFT code", "known_error": "In our tests on over 100 crystals, our DFT code's and VASP's mean charges of an element differed by 0.01 e in the median, and by about 0.3 e at most, in perchlorates, where our DFT code's match a calculation with all the electrons."}, "notes": ["Sites are numbered by element in the order of the structure's list, and are given only where an element's atoms differ by 0.05 e or more.", "A Bader charge is not an oxidation state: in a salt it's usually smaller, and in an alloy it also counts how the atoms share the space.", "Our own script averages the atoms' charges, and gives any maximum of the density on a bond between two like atoms of a non-metal or metalloid to those atoms.", "Electrons between the atoms, as in an electride, count as an atom's unless the density has a maximum there.", "The values leave out spin–orbit coupling."], "values": {"mean_charges_e": {"Y": 1.84, "Ir": -1.13, "Si": 1.41}, "charges_of_unlike_sites_e": {"Ir1": -1.27, "Ir2": -0.99, "Si1": 1.55, "Si2": 1.39}, "mean_basin_volumes_Å3": {"Y": 13.7, "Ir": 19.1, "Si": 8.3}}, "structure": {"cell": {"a": 9.683, "c": 3.872}, "sites": [["Y", "2d", "1/3", "2/3", 0.2486], ["Ir", "6g", 0.0624, 0.4432, 0.7487], ["Ir", "6g", 0.1168, 0.2618, 0.2454], ["Si", "1a", 0, 0, 0], ["Si", "6g", 0.1144, 0.7096, 0.7479]], "relaxed_in": "r²SCAN", "starting_structure": "a calculated one from the Alexandria database"}, "ground_state": {"method": "r²SCAN", "program": "our DFT code", "energy_above_hull_meV_per_atom": 0, "magnetic_order": "none"}, "run_times": {"this_property": ["Our DFT code, r²SCAN single point with Bader charges (21 atoms, 325 k-points): 39 s on 16 vCPUs (AMD EPYC)."]}}